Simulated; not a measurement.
{"formula": "EuGa2Al2", "space_group": "I4/mmm", "property": "magnetic ground state among collinear orders", "method": {"name": "r²SCAN", "program": "dft", "known_error": "On compounds whose moments are Eu's in our tests, it told rightly whether a magnet has a net moment or is an antiferromagnet in 40 of 65, gave a net moment to 25 of the 51 antiferromagnets, and gave moments to all 6 that have no magnetic order. Its competing phases and elements may have used one too. Put on one zero, their energies agreed within 0.13 meV per atom in nine of ten, but about one magnetic run in fifty ended in another state."}, "notes": ["The moments are spins alone, and a site's is that within a sphere whose radius is about 0.4 of its atom's shortest bond.", "The polarisation is averaged over about 0.1 eV.", "Eu's filled 4f levels lie too high, and can add states of one spin at the Fermi level, so the polarisation may be far too large.", "r²SCAN puts Eu's filled 4f levels too high, which narrows the gap of a compound of divalent Eu or closes it, and its volume can be 5% too small.", "r²SCAN can choose the wrong magnetic order in a metal."], "caution": "Some of these results are doubtful; see the notes after them.", "values": {"magnetic_order": "ferromagnetic", "kind_of_order_is_decided_in_this_method": true, "net_moment_μB_per_formula_unit": 7.04, "magnetisation_T": 0.82, "site_moments_μB": {"Eu": 6.84}, "spin_polarisation_at_fermi_level_percent": 25, "list_of_orders": [{"order": "parallel spins", "energy_meV_per_magnetic_atom": 0}, {"order": "spins opposed in 1/4 of the Eu–Eu pairs at 4.28 Å and 1/4 at 6.24 Å", "energy_meV_per_magnetic_atom": 9.9}, {"order": "spins opposed in none of the Eu–Eu pairs at 4.28 Å and all at 6.24 Å", "energy_meV_per_magnetic_atom": 14.0}, {"order": "spins opposed in all of the Eu–Eu pairs at 4.28 Å and half at 6.24 Å", "energy_meV_per_magnetic_atom": 16.5}]}, "measured": ["The measured magnetic order is antiferromagnetic, in a cycloidal pattern, at 1.5 K, by neutron diffraction, on a powder (Vibhakar et al., arXiv:2304.07903, 2023).", "A real order can be non-collinear, or repeat over a longer distance than any of the few arrangements that are calculated.", "Measured: saturation moment per atom 1.4 μB (tetragonal ordered BaAl4-type, Al on 4d and Ga on 4e, single crystal, 1.8 K, magnetisation isotherms up to 7 T)."], "structure": {"cell": {"a": 4.275, "c": 10.918}, "sites": [["Eu", "2a", 0, 0, 0], ["Ga", "4e", 0, 0, 0.3861], ["Al", "4d", 0, 0.5, 0.25]], "relaxed_in": "r²SCAN", "starting_structure": "a calculated one from the Materials Project"}, "ground_state": {"method": "r²SCAN", "program": "dft", "energy_above_hull_meV_per_atom": 0}, "notes_on_the_results": {"notes": ["By their coarse meshes of k-points, the list's energies can be several meV off.", "This is the lowest state found from five collinear starts. The list's distances and energies, per Eu, are from rougher runs with fewer k-points, on the structure relaxed from parallel spins. With the two compared states relaxed and with the full k-points, the best other state of short period lies 18.7 meV per Eu higher. An order that turns over less often, as with two layers up and two down, lies closer to parallel spins, at +8.7 meV per Eu with the full k-points, but isn't counted as the best other state. The list leaves out further states, from +17.4 up."]}}